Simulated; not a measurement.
{"formula": "C8H8NO9Pr", "space_group": "P-1", "property": "surface energy and band edges", "of": {"face": "(1 0 -1)", "termination": "C, with O at 0.14 Å beneath it as cut"}, "method": {"name": "r²SCAN+rVV10 on a slab", "program": "our DFT code"}, "notes": ["The cut parts a slightly buckled plane of atoms, and a face that ends in the whole plane can have very different values.", "The slab is bare and stoichiometric. A learned potential (PET-OMat) chose its cut and starting positions, from which r²SCAN+rVV10 relaxed it.", "The remaining notes are on the crystal's structure and ground state.", "Pr is calculated as trivalent, with its 4f electrons held in the core, so their moment and levels are left out. Its PAW file is pslibrary's, regenerated with an added f projector that was set by agreement with VASP.", "Pr's filled 4f level can really lie above the anions' bands, and narrow the gap greatly.", "The gap in r²SCAN+rVV10 is usually too narrow, unless a real 4f level lies inside it."], "caution": "Some of these results are doubtful; see the notes after them.", "structure": {"cell": {"a": 7.444, "b": 8.434, "c": 9.337, "alpha": 110.63, "beta": 103.9, "gamma": 100.37}, "sites": [["N", "2i", 0.1812, 0.4734, 0.3732], ["H", "2i", 0.0757, 0.3269, 0.9313], ["H", "2i", 0.059, 0.1601, 0.7806], ["H", "2i", 0.0118, 0.1335, 0.5266], ["H", "2i", 0.0983, 1.0941, -0.0007], ["H", "2i", 0.2319, 0.567, 0.334], ["H", "2i", 0.308, 0.1886, 0.0996], ["H", "2i", 0.315, 0.3819, 0.6954], ["H", "2i", 0.4109, 0.6078, 0.5856], ["Pr", "2i", 0.3471, 0.8475, 0.1085], ["C", "2i", 0.0119, 0.341, 0.2731], ["C", "2i", 0.0495, 0.785, 0.6652], ["C", "2i", 0.0616, 0.2308, 0.4833], ["C", "2i", 0.236, 0.9263, 0.7526], ["C", "2i", 0.2301, 0.37, 0.579], ["C", "2i", 0.2858, 0.4915, 0.5205], ["C", "2i", 0.4287, 0.4532, 0.0305], ["C", "2i", 0.4846, 0.905, 0.4952], ["O", "2i", 0.0098, 0.7907, 0.1462], ["O", "2i", 0.0707, 0.6588, 0.8606], ["O", "2i", 0.1988, 0.0932, 0.0871], ["O", "2i", 0.265, 0.0591, 0.7188], ["O", "2i", 0.2963, 0.5189, 0.0586], ["O", "2i", 0.3673, 0.9086, 0.8565], ["O", "2i", 0.3896, 0.7812, 0.358], ["O", "2i", 0.4584, 0.3175, 0.0461], ["O", "2i", 0.4444, 0.1111, 0.3768]], "relaxed_in": "r²SCAN+rVV10", "starting_structure": "a measured one from the Crystallography Open Database", "slab": {"atoms": 108, "thickness_A": 12.9, "surface_cell": {"a": 8.43, "b": 10.11, "gamma": 67.9}}}, "values": {"surface_energy_J_per_m2": null, "ionisation_energy_eV": null, "electron_affinity_eV": null}, "ground_state": {"method": "r²SCAN+rVV10", "program": "our DFT code", "energy_above_hull_meV_per_atom": 119, "magnetic_order_without_4f_moments": "none"}, "notes_on_the_results": {"notes": ["More than 3.5 Å below the face, neighbouring atoms move 1.0 Å against each other as the slab relaxes, so it may no longer be a piece of this crystal. So its figures are unreliable, and none is given as a value.", "The cut breaks 2.5 C–O (1.26 Å), 2.5 Pr–O (2.60 Å) and 1.3 C–C (1.54 Å) bonds per nm², besides 2.5 H···O (1.88 Å) hydrogen bonds, for the two new faces together.", "The remaining notes are on the crystal's structure and ground state.", "The crystal's relaxation moved far from the starting structure."], "on_the_method": {"known_error": "None applies, since it gives no value."}}, "run_times": {"this_property": ["The learned potential PET-OMat, first guess at the structure, which DFT may not use (54 atoms): 21 s on 4 vCPUs (Intel Xeon).", "The learned potential PET-OMat, screening and relaxations of candidate slabs, 4 runs: from 8.7 min (at most 128 atoms, 1 face) to 37 min (at most 200 atoms, 8 faces) on 16 vCPUs (AMD EPYC), summing to 71 min.", "Our DFT code, r²SCAN+rVV10 relaxation in a fixed cell, 9 runs (cell with vacuum): from 39 s (108 atoms, 16 k-points, 2 steps) to 3.9 min (108 atoms, 20 k-points, 27 steps) on 16 vCPUs, summing to 14 min.", "Our DFT code, r²SCAN+rVV10 single point, 9 runs: from 13 s (108 atoms, 6 k-points, cell with vacuum) to 6.5 min (108 atoms, 36 k-points, cell with vacuum) on 16 vCPUs, summing to 18 min.", "Our DFT code, HSE06 single point with band energies (54 atoms, 3×3×3 k-mesh, bands at 3 k-points): 4.3 min on 32 vCPUs (AMD EPYC).", "Our DFT code, r²SCAN+rVV10 single point with band energies, 2 runs (54 atoms, bands at 1 k-point): 8 s (3×3×3 k-mesh) and 9 s (18 k-points) on 16 vCPUs (AMD EPYC).", "Our DFT code, HSE06 single point (108 atoms, 6 k-points, cell with vacuum): 49 min on 16 vCPUs (AMD EPYC).", "Together these used 43 vCPU-hours.", "These runs were for 4 cuts of its faces together."]}}